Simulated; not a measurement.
{"formula": "PrFe4Sb12", "space_group": "Im-3", "property": "surface energy and work function", "of": {"face": "(1 1 0)", "terminations": ["half a plane of Sb, with Sb at 1.04 Å beneath it as cut", "half a plane of Sb, with Fe2Sb2 at 1.07 Å beneath it as cut"]}, "method": {"name": "r²SCAN on a slab", "program": "our DFT code", "known_error": "In our r²SCAN tests on four faces of Fe and Ni, work functions were 0.25 to 1.0 eV too low, and Fe's mean surface energy matched measurement; other magnets' are untested."}, "notes": ["The slab was started in the crystal's magnetic order, and no other was tried at the face.", "The surface stress is rough: in our test on one face of a metal, it went from 0.8 to 1.9 N/m with the mesh and the thickness.", "The moments are sizes, for each element's outermost atoms, however deep those lie. Each is within a sphere whose radius is about 0.4 of its atom's shortest bond, so a change in that bond at the face changes the value by that alone.", "The cut leaves half of one plane on each side, and a face that ends in a whole plane can have very different values.", "The slab's two sides differ, so its energy and stress are their means, and any pair of numbers is in the order of the terminations.", "The slab is bare and stoichiometric. A learned potential (PET-OMat) chose its cut and starting positions, from which r²SCAN relaxed it, with its middle held. A reconstruction may have been missed, and no other thickness was tried.", "The values leave out spin–orbit coupling.", "The remaining notes are on the crystal's structure and ground state.", "Pr is calculated as trivalent, with its 4f electrons held in the core, so their moment and levels are left out. Its PAW file is pslibrary's, regenerated with an added f projector that was set by agreement with VASP.", "r²SCAN puts the magnetic metals Cr, Fe and Co too low in energy beside many of their compounds, so one that has been made can seem unstable, most of all where that element is among its competing phases.", "The ground state's values with spin–orbit coupling are our DFT code's without it, plus the changes that VASP finds in r²SCAN, since our DFT code can't add it with our PAW files that hold 4f electrons in the core.", "r²SCAN can give a metal moments that are too large, or that the real one lacks, and can choose the wrong order."], "caution": "Some of these results are doubtful; see the notes after them.", "values": {"mean_surface_energy_J_per_m2": 0.82, "work_function_eV": [4.69, 4.58], "mean_tensile_surface_stress_averaged_over_directions_N_per_m": 0.1, "outer_atoms_move_out_from_slab_middle_A": [{"Sb": -0.08}, {"Sb": 0.05}], "moment_within_spheres_of_topmost_atoms_μB": [{"Fe": {"least": 2.25, "greatest": 2.64}}, {"Fe": {"least": 2.4, "greatest": 2.77}}], "their_moment_within_spheres_in_the_crystal_μB": [{"Fe": 1.23}, {"Fe": 1.23}]}, "structure": {"cell": {"a": 9.18}, "sites": [["Pr", "2a", 0, 0, 0], ["Fe", "8c", 0.25, 0.25, 0.25], ["Sb", "24g", 0, 0.1608, 0.3358]], "relaxed_in": "r²SCAN", "starting_structure": "a calculated one from the Materials Project", "slab": {"atoms": 68, "thickness_A": 13.0, "surface_cell": {"a": 9.18, "b": 12.98, "gamma": 90.0}}}, "ground_state": {"method": "r²SCAN", "program": "our DFT code", "energy_above_hull_meV_per_atom": 60, "magnetic_order_without_4f_moments": "antiferromagnetic"}, "notes_on_the_results": {"notes": ["Those differ slightly, which adds to the error of any difference between the runs, and can by itself fail a check.", "The cut breaks 6.7 Fe–Sb (2.56 Å), 5.0 Sb–Sb (2.95 to 3.01 Å) and 3.4 Pr–Sb (3.42 Å) bonds per nm², for the two new faces together.", "Another cut of this face gives 0.81 J/m², as the mean of its two sides."]}, "run_times": {"this_property": ["The learned potential PET-OMat, first guess at the structure, which DFT may not use (34 atoms): 9 s on 4 vCPUs (AMD EPYC).", "The learned potential PET-OMat, screening and relaxations of candidate slabs, 3 runs (at most 96 atoms): from 89 s (1 face) to 2.2 min (3 faces) on 16 vCPUs (Intel Xeon), summing to 5.3 min.", "Our DFT code, r²SCAN relaxation in a fixed cell, 6 runs (68 atoms, spin-polarised, cell with vacuum): from 5.5 min (9 k-points, 7 steps) to 42 min (9 k-points, 30 steps) on 16 vCPUs, summing to 1.9 h.", "Our DFT code, r²SCAN single point, 8 runs (spin-polarised): from 5.3 min (68 atoms, 25 k-points, cell with vacuum) to 16 min (68 atoms, 30 k-points, cell with vacuum) on 16 vCPUs (AMD EPYC), summing to 75 min.", "Our DFT code, r²SCAN single point (68 atoms, 25 k-points, spin-polarised, cell with vacuum): 13 min on 32 vCPUs (AMD EPYC).", "Together these used 58 vCPU-hours.", "These runs were for 6 cuts of its faces together."]}}